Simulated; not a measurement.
{"formula": "TlYCl4", "space_group": "C2/c", "property": "spin–orbit splittings at the band edges", "method": {"name": "r²SCAN with spin–orbit coupling", "program": "dft", "known_error": "In our tests on 11 semiconductors with no atom heavier than tellurium, r²SCAN's split-off energies were typically 5% under the measured ones (in Carrier and Wei, arXiv:cond-mat/0403409), while its gaps are usually too narrow, and its spin splittings have had only one test against measurement (Sakano et al., arXiv:1205.3005)."}, "notes": ["The bands, and so the gap, were made self-consistent with spin–orbit coupling, with no atom moved.", "The crystal has an inversion, which with time reversal keeps every level twofold, so no band's spins are split.", "Coordinates of k are in the reciprocal axes of the conventional cell.", "The remaining notes are on the crystal's structure and ground state.", "The gap of a halide in r²SCAN+rVV10 is typically 25 to 35% too narrow, by our tests."], "values": {"r²SCAN_gap_without_the_coupling_eV": 4.29, "r²SCAN_gap_with_the_coupling_eV": 4.21, "valence_top_at": "near k = (0.52, 0.02, −0.46)", "conduction_bottom_at": "near k = (0.64, 0.01, −0.28)", "valence_spin_splitting_meV": 0, "valence_spin_splitting_coefficient_α_eV_Å": 0, "conduction_spin_splitting_meV": 0, "conduction_spin_splitting_coefficient_α_eV_Å": 0}, "structure": {"cell": {"a": 9.326, "b": 14.205, "c": 6.659, "beta": 124.36}, "sites": [["Tl", "4e", 0, 0.1393, 0.25], ["Y", "4e", 0, 0.5877, 0.25], ["Cl", "8f", 0.1604, 0.2856, 0.6767], ["Cl", "8f", 0.2063, 0.4593, 0.2178]], "relaxed_in": "r²SCAN+rVV10", "starting_structure": "a calculated one from the Alexandria database"}, "ground_state": {"method": "r²SCAN+rVV10", "program": "dft", "energy_above_hull_meV_per_atom": 50, "magnetic_order": "none"}, "notes_on_the_results": {"notes": ["Without the coupling, neither edge is a threefold level that lies clear of the other bands, so no split-off energy is given."]}, "run_times": {"this_property": ["r²SCAN single point, 2 runs (12 atoms): 19 s (36 k-points) and 39 s (120 k-points) on 4 vCPUs (Intel Xeon).", "r²SCAN single point with band energies, 3 runs (12 atoms, 36 k-points): from 9 s (bands at 92 k-points) to 17 s (bands at 68 k-points) on 16 vCPUs (Intel Xeon), summing to 41 s.", "r²SCAN+SOC single point with band energies (12 atoms, 36 k-points, with a search for the band edges over many further k-points): 14 s on 16 vCPUs (Intel Xeon).", "Together these used 19 vCPU-minutes."]}}